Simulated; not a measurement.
{"property": "how strain changes a point defect's energies", "host": "fcc Rh", "formula": "Rh", "defect": "S on a site of Rh", "symbol": "S_Rh", "method": "Plane-wave PAW DFT, in a supercell of 108 sites with 6×6×6 k-points, Methfessel–Paxton smearing of 0.2 eV and the defect's own symmetry, at 0 K and without vibrations, dispersion or spin–orbit coupling. It started on that site and was rattled and relaxed, and no other site was searched. PBEsol relaxed the atoms to 0.005 eV/Å without strain, and to 0.01 at each strain of the series. r²SCAN and RPBE each moved the atoms again, without strain. Each method has its own lattice and elastic constants, and its cutoff's middle is 390 eV in PBEsol, 450 eV in r²SCAN and 390 eV in RPBE. Each relaxed cell was searched for lower electronic states of that symmetry. A strained one starts from the unstrained structure and magnetic order, so another form may come lower under strain. Dipoles come from the stress less the perfect supercell's, averaged over the defect's own symmetry.", "known_error": "On about 4×4×4 k-points the main method (PBEsol, or RPBE in Fe, Co and Ni) missed 63 measured volumes of solutes and vacancies in elemental metals by just over 25% of their mean size on average, with every clear sign right, which narrowly fails a mark that was set beforehand. It was worst in iron and for both vacancies that were checked, whose contractions came out about twice the measured ones. No compound was checked. The series' departures from straight lines depend on the k-mesh, and are unsure.", "definitions": "Strain and stress are positive in tension. The conventional cell's a lies along x and its b in the plane of x and y, and tensors are listed as xx, yy, zz, yz, xz and xy. The elastic dipole is minus the formation energy's slope in the strain, with the atoms' chemical potentials fixed. The relaxation volume is that energy's slope in the pressure, where 1 Å³ is 6.24 meV/GPa. It's the crystal's change of volume at a fixed number of sites. An atom's listed neighbours are only its nearest, and may leave out bonds that are over about a tenth longer. Under biaxial strain the crystal is a film on the named plane with a free face, and under uniaxial stress a bar along the named direction with free sides, both by linear elasticity. Slopes are for the printed orientation under each equivalent plane or direction. The series takes at each sign the one that lowers the energy most, as if the defect could turn.", "notes": [], "host_crystal": {"space_group": "Fm-3m", "a_b_c_Å": {"PBEsol": [3.78, 3.78, 3.78], "r²SCAN": [3.8, 3.8, 3.8], "RPBE": [3.853, 3.853, 3.853]}, "volume_per_atom_Å3": {"PBEsol": 13.5, "r²SCAN": 13.72, "RPBE": 14.3}, "bulk_modulus_GPa": {"PBEsol": 296, "r²SCAN": 282, "RPBE": 239}, "elastic_constants_in_PBEsol_GPa": {"C11": 473, "C12": 208, "C44": 214}}, "structure_in_PBEsol": {"point_group_within_0.04_Å": "4mm", "in_words": "One S has 4 Rh at 2.35 Å, and lies 0.52 Å from a site of Rh, which in the perfect crystal has 12 neighbours at a mean 2.67 Å.", "nearest_atoms_Å": ["S 0.00 0.00 0.00", "Rh 1.38 1.91 0.00", "Rh 1.38 0.00 1.91", "Rh 1.38 0.00 -1.91", "Rh 1.38 -1.91 0.00"]}, "Bader_charges_and_volumes_in_PBEsol": "S -0.24 e and 12.9 Å³", "elastic_dipole_eV": {"PBEsol": [4.1, 2.0, 2.0, 0.0, 0.0, 0.0], "r²SCAN": [5.4, 3.1, 3.1, 0.0, 0.0, 0.0], "RPBE": [4.7, 2.9, 2.9, 0.0, 0.0, 0.0]}, "relaxation_volume_Å3": {"PBEsol": 1.4, "r²SCAN": 2.2, "RPBE": 2.4}, "slopes_of_the_formation_energy": {"meV_per_%_of_biaxial_strain": {"(1 1 1), (1 -1 -1), (1 1 -1), (1 -1 1)": {"PBEsol": -39, "r²SCAN": -56, "RPBE": -52}}, "meV_per_%_of_strain_under_uniaxial_stress": {"[1 0 0]": {"PBEsol": -28, "r²SCAN": -35, "RPBE": -30}, "[0 1 0], [0 0 1]": {"PBEsol": -1, "r²SCAN": -5, "RPBE": -6}}}, "agreement_of_the_methods": "Each of the defect's volumes and slopes has 3 methods. Of the 3 that aren't close to zero, they agree on every sign, and their range is a median 30% of the largest size.", "series_in_PBEsol": {"hydrostatic_pressure": {"volume_change_%": [-1.5, 0.0, 1.5], "pressure_GPa": [4.63, 0.0, -4.26], "defect": {"change_in_formation_energy_meV": [35, 0, -45], "mean_distance_from_S_to_its_4_nearest_Rh_Å": [2.358, 2.353, 2.348]}}, "biaxial_strain_on_(1 1 1)_unless_another_is_named": {"strain_%": [-2.0, -1.0, 0.0, 1.0, 2.0], "stress_GPa": [-14.8, -6.96, 0.0, 6.14, 11.53], "volume_change_per_unit_strain": 1.47, "defect": {"change_in_formation_energy_meV": [-14, 17, 0, -61, -163], "mean_distance_from_S_to_its_4_nearest_Rh_Å": [2.408, 2.366, 2.353, 2.353, 2.355]}}, "uniaxial_stress_along_[1 0 0]_unless_another_is_named": {"strain_%": [-1.0, 0.0, 1.0], "stress_GPa": [-3.49, 0.0, 3.43], "volume_change_per_unit_strain": 0.39, "defect": {"direction": ["[0 1 0]", null, "[1 0 0]"], "change_in_formation_energy_meV": [-4, 0, -36], "mean_distance_from_S_to_its_4_nearest_Rh_Å": [2.355, 2.353, 2.352]}}}, "run_times": ["PBEsol relaxation, in the DFT code (108 atoms): 48 s on 32 vCPUs (AMD EPYC).", "PBEsol relaxation and search for lower states of the perfect supercell, in the DFT code (108 atoms): 90 s on 32 vCPUs (AMD EPYC).", "PBEsol relaxation and search for lower states, in the DFT code (108 atoms): 441 s on 32 vCPUs (AMD EPYC).", "PBEsol relaxations and searches for lower states under strain of the perfect supercell, in the DFT code, 4 runs (108 atoms): 235 to 547 s each on 32 vCPUs (AMD EPYC).", "PBEsol relaxations and searches for lower states under strain, in the DFT code, 3 runs (108 atoms): 1,206 to 11,532 s each on 32 vCPUs (Intel Xeon).", "PBEsol relaxations and searches for lower states under strain, in the DFT code, in which at least one calculation stopped for want of memory (108 atoms): 588 s on 32 vCPUs (Intel Xeon).", "r²SCAN relaxation and search for lower states of the perfect supercell, in the DFT code (108 atoms): 166 s on 32 vCPUs (AMD EPYC).", "r²SCAN relaxation and search for lower states, in the DFT code (108 atoms): 1,600 s on 32 vCPUs (AMD EPYC 9755).", "RPBE relaxation and search for lower states of the perfect supercell, in the DFT code (108 atoms): 82 s on 32 vCPUs (AMD EPYC).", "RPBE relaxation and search for lower states, in the DFT code (108 atoms): 627 s on 32 vCPUs (AMD EPYC)."]}